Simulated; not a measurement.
{"formula": "AgNTe2", "space_group": "Cmmm", "property": "surface energy and work function", "of": {"face": "(0 0 1)", "terminations": ["N, with Te at 3.17 Å beneath it as cut", "Te, with Ag at 1.97 Å beneath it as cut"]}, "method": {"name": "r²SCAN+rVV10 on a slab", "program": "dft", "known_error": "In our r²SCAN tests, work functions were 0.2 eV too low on average and up to 0.7 (37 faces of 16 crystals), and five elements' mean surface energies within 21% of measurement; compounds' are untested."}, "notes": ["The surface stress is rough: in our test on one face of a metal, it went from 0.8 to 1.9 N/m with the mesh and the thickness.", "Layers, chains or molecules can stay where the learned potential left them, with forces under the limit, so the outer atoms' moves are unsure.", "The cut breaks no bond between nearest neighbours.", "The slab's two sides differ, so its energy and stress are their means, and any pair of numbers is in the order of the terminations.", "The slab is bare and stoichiometric. A learned potential (PET-OMat) chose its cut and starting positions, from which r²SCAN+rVV10 relaxed it, with its middle held. A reconstruction may have been missed, and no other thickness was tried.", "The values leave out spin–orbit coupling."], "structure": {"cell": {"a": 6.016, "b": 7.863, "c": 10.282}, "sites": [["Ag", "4g", 0.2495, 0, 0], ["N", "4h", 0.409, 0, 0.5], ["Te", "8m", 0.25, 0.25, 0.1917]], "relaxed_in": "r²SCAN+rVV10", "starting_structure": "a calculated one from the Alexandria database", "slab": {"atoms": 16, "thickness_A": 20.6, "surface_cell": {"a": 4.95, "b": 4.95, "gamma": 74.8}}}, "values": {"mean_surface_energy_J_per_m2": 0.065, "cleavage_energy_meV_per_A2": 8.2, "work_function_eV": [5.08, 5.13], "mean_tensile_surface_stress_averaged_over_directions_N_per_m": 0.1, "outer_atoms_move_out_from_slab_middle_A": [{"N": 0.18}, {"Te": 0.02}]}, "ground_state": {"method": "r²SCAN+rVV10", "program": "dft", "energy_above_hull_meV_per_atom": 105, "magnetic_order": "none"}, "notes_on_the_results": {"notes": ["The remaining notes are on the crystal's structure and ground state.", "The crystal's relaxation began in space group P-1 with 8 atoms in the primitive cell, and ended within 0.03 Å of the higher symmetry of space group Cmmm."]}, "run_times": {"this_property": ["The learned potential PET-OMat, first guess at the structure, which DFT may not use (8 atoms): 19 s on 4 vCPUs (Intel Xeon).", "The learned potential PET-OMat, screening and relaxations of candidate slabs, 3 runs (at most 112 atoms): from 1.7 min (1 face) to 6.8 min (13 faces) on 16 vCPUs, summing to 11 min.", "r²SCAN+rVV10 relaxation in a fixed cell, 4 runs (cell with vacuum): from 1.8 min (16 atoms, 64 k-points, 6 steps) to 4.6 min (40 atoms, 20 k-points, 12 steps) on 16 vCPUs (Intel Xeon), summing to 14 min.", "r²SCAN+rVV10 single point, 8 runs: from 27 s (8 atoms, 875 k-points) to 3.5 min (48 atoms, 36 k-points, cell with vacuum) on 16 vCPUs (Intel Xeon), summing to 11 min.", "r²SCAN+rVV10 single point with band energies (24 atoms, 66 k-points, bands at 22 k-points, cell with vacuum): 89 s on 16 vCPUs (Intel Xeon).", "Together these used 9.9 vCPU-hours.", "These runs were for 4 cuts of its faces together."]}}